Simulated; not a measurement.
{"formula": "RbK(BF4)2", "space_group": "R-3m", "property": "spin–orbit splittings at the band edges", "method": {"name": "r²SCAN with spin–orbit coupling", "program": "dft", "known_error": "In our tests on 11 semiconductors with no atom heavier than tellurium, r²SCAN's split-off energies were typically 5% under the measured ones (in Carrier and Wei, arXiv:cond-mat/0403409), while its gaps are usually too narrow, and its spin splittings have had only one test against measurement (Sakano et al., arXiv:1205.3005)."}, "notes": ["The bands, and so the gap, were made self-consistent with spin–orbit coupling, with no atom moved.", "The crystal has an inversion, which with time reversal keeps every level twofold, so no band's spins are split.", "The remaining notes are on the crystal's structure and ground state.", "The gap of a halide in r²SCAN is typically 25 to 35% too narrow, by our tests."], "structure": {"cell": {"a": 5.346, "c": 21.01}, "sites": [["Rb", "3a", 0, 0, 0], ["K", "3b", 0, 0, 0.5], ["B", "6c", 0, 0, 0.2391], ["F", "6c", 0, 0, 0.1724], ["F", "18h", 0.1425, 0.8575, 0.2617]], "relaxed_in": "r²SCAN", "starting_structure": "a calculated one, made by putting other elements into a structure from the Materials Project or the Crystallography Open Database and relaxing it with the learned potential PET-OMat"}, "values": {"r²SCAN_gap_without_the_coupling_eV": 8.93, "r²SCAN_gap_with_the_coupling_eV": 8.92, "valence_top_at": "Γ", "conduction_bottom_at": "Γ", "valence_spin_splitting_meV": 0, "valence_spin_splitting_coefficient_α_eV_Å": 0, "conduction_spin_splitting_meV": 0, "conduction_spin_splitting_coefficient_α_eV_Å": 0}, "ground_state": {"method": "r²SCAN", "program": "dft", "energy_above_hull_meV_per_atom": 8, "magnetic_order": "none"}, "notes_on_the_results": {"notes": ["Without the coupling, neither edge is a threefold level that lies clear of the other bands, so no split-off energy is given.", "The remaining notes are on the crystal's structure and ground state.", "The crystal's relaxation began in space group R-3 with 12 atoms in the primitive cell, and ended within 0.03 Å of the higher symmetry of space group R-3m."]}, "run_times": {"this_property": ["r²SCAN+SOC single point with band energies (12 atoms, 108 k-points, with a search for the band edges over many further k-points): 10 s on 16 vCPUs (Intel Xeon)."]}}